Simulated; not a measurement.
{"formula": "Ba4IrBr3", "space_group": "P2/c", "property": "Bader charges", "method": {"name": "r²SCAN+rVV10, with Bader's analysis of the density", "program": "our DFT code", "known_error": "In our tests on over 100 crystals, our DFT code's and VASP's mean charges of an element differed by 0.01 e in the median, and by about 0.3 e at most, in perchlorates, where our DFT code's match a calculation with all the electrons."}, "notes": ["Sites are numbered by element in the order of the structure's list, and are given only where an element's atoms differ by 0.05 e or more.", "A Bader charge is not an oxidation state: in a salt it's usually smaller, and in an alloy it also counts how the atoms share the space.", "Our own script averages the atoms' charges, and gives any maximum of the density on a bond between two like atoms of a non-metal or metalloid to those atoms.", "Electrons between the atoms, as in an electride, count as an atom's unless the density has a maximum there.", "The values leave out spin–orbit coupling.", "The remaining notes are on the crystal's structure and ground state.", "Without a U, r²SCAN+rVV10 can turn an insulating oxide or halide with moments into a metal."], "caution": "The crystal's structure or ground state is in some doubt; see the notes after the results.", "structure": {"cell": {"a": 8.473, "b": 9.413, "c": 7.869, "beta": 110.21}, "sites": [["Ba", "4g", 0.2131, 0.1054, 0.4921], ["Ba", "4g", 0.2269, 0.3422, 0.9719], ["Ir", "2e", 0, 0.8671, 0.25], ["Br", "2e", 0, 0.3887, 0.25], ["Br", "2f", 0.5, 0.1275, 0.25], ["Br", "2f", 0.5, 0.6151, 0.25]], "relaxed_in": "r²SCAN+rVV10", "starting_structure": "a calculated one from the Alexandria database"}, "values": {"mean_charges_e": {"Ba": 1.21, "Ir": -2.21, "Br": -0.88}, "charges_of_unlike_sites_e": {"Ba1": 1.18, "Ba2": 1.25}, "mean_basin_volumes_Å3": {"Ba": 30.8, "Ir": 44.6, "Br": 42.2}}, "ground_state": {"method": "r²SCAN+rVV10", "program": "our DFT code", "energy_above_hull_meV_per_atom": 14, "magnetic_order": "ferromagnetic", "kind_of_order_is_decided_in_this_method": false}, "notes_on_the_results": {"notes": ["The remaining notes are on the crystal's structure and ground state.", "The magnetic order is undecided, since a rougher run with opposed spins, which are slight within the atomic spheres, ended near or below parallel spins and wasn't followed up. DFT often gives a metal weak moments that the real one lacks, so this one's may not be real."]}, "run_times": {"this_property": ["Our DFT code, r²SCAN+rVV10 single point with Bader charges, 2 runs (16 atoms, 168 k-points, spin-polarised): 1.8 to 2.2 min each on 16 vCPUs (AMD EPYC)."]}}